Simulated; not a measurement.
{"material": "amorphous Hf₀.₆Zn₀.₄O₀.₉₇N₀.₄₂ on Si", "family": "amorphous insulators on silicon, germanium and other cubic channels", "design": {"channel": "Si", "host": "Hf", "guest": "Zn", "share": 0.4, "nitrogen": 0.3}, "what": "one periodic stack of amorphous Hf₀.₆Zn₀.₄O₀.₉₇N₀.₄₂ and Si(001), with two interfaces", "formula": "Hf32Zn21N26O62Si88", "method": "A stack is periodic, with two abrupt interfaces on Si(001), and has no native oxide, interlayer, hydrogen or fixed charge. The insulator has just enough extra anions to take the electrons of the faces' cut bonds. The insulator was melted and quenched between the faces by the learned potential PET-MAD, with every mass set to 25 u, under restraints that keep the channel whole, its back bonds free of anions, the anions apart and the film unpolarised. Then r²SCAN relaxed it for up to about eight steps at one k-point, with the channel's inner planes held, and lined up the two sides by the potentials at their atoms. The insulator's edges are medians over 6 cells of the glass alone, which PET-MAD quenched and r²SCAN relaxed. They are from PBE0 with 1/ε∞ of exact exchange, in one snapshot of PET-MAD's zero-point and 300 K vibrations. The channel's edges are HSE06's at r²SCAN's lattice, with the valence edge raised as spin–orbit coupling raises r²SCAN's. The code is our DFT code, but for the channel's lattice and spin–orbit shift and the glass's ε∞, which are VASP's.", "check_against_measurements": {"summary": "This method failed its check, against internal photoemission from one group on 12 channels and photoemission from seven groups on silicon. Between channels, a change in the insulator's conduction edge over the channel's valence edge was 0.68 eV off (root mean square), where 0.5 was allowed and predicting no change gives 0.70. A change of insulator was 0.69 eV off for electrons, against 0.64, and 0.87 for holes, against 0.92. Without silica, both were about twice as far off as predicting no change. Against internal photoemission, the conduction edges of insulators other than silica lay 0.5 eV too low on silicon, on average, and 0.5 eV too high on germanium. Barriers for holes were 0.7 eV too high on average, and Al₂O₃'s and HfO₂'s on silicon 0.9 to 2.3 eV too high. Nine of the alloy channels weren't compared, SiGe among them. The channel's gap, which the barrier for electrons subtracts, is unchecked, as are the density, the permittivity and the bonds.", "properties": {}}, "caveats": ["The potential feels no long-range field, and it sets where the ions near the interface end up, and so the interface's dipole. Melting eight pairs again in r²SCAN moved their mean barriers by up to 0.7 eV, and the standard errors leave that out.", "A stack has a gap if r²SCAN gives it over 0.3 eV at its one k-point. The others are averaged in, and the mean is unsound if they are the majority.", "By our own rule, a cell is partly crystallised if its cations' strongest Bragg peak is over half a perfect crystal's. Glassy ones have 0.15 to 0.4 of it, and some lie between.", "The hybrid's gaps of these glasses can miss those of real films by about 2 eV either way. Silica's is 9.9 eV against a measured 8.9 (Afanas'ev and Stesmans, 2000)."], "against_photoemission": "This very pair wasn't compared. In the check's HfO₂ on Si, the insulator's conduction edge over the channel's valence edge is 0.65 eV below the median of 3 series of measurements (whose values span 0.1 eV), and the barrier for holes is 1.12 eV above the median of 6 series of measurements (whose values span 0.6 eV). In the check's Hf₀.₇Si₀.₃O₂ on Si, the insulator's conduction edge over the channel's valence edge is 0.37 eV below the median of 2 series of measurements (whose values span 0.5 eV), and the barrier for holes is 1.20 eV above the median of 2 series of measurements (whose values span 0.6 eV). In the check's Hf₀.₉Si₀.₁O₂ on Si, the insulator's conduction edge over the channel's valence edge is 0.25 eV below one group's measured value, and the barrier for holes is 0.63 eV above one group's measured value. Nitrogen moves the valence edge, and this design may miss by another amount.", "this_stack": {"electron_barrier_ev": 0.862, "hole_barrier_ev": 1.883, "r2scan_gap_at_one_k_point_ev": 0.208}, "mean_of_all_stacks": {"electron_barrier_ev": 0.796, "hole_barrier_ev": 1.948, "percent_with_a_gap": 60.0}, "partly_crystallised": false, "strongest_bragg_peak_of_the_cations": 0.312, "mean_atom_of_the_channel_faces": {"bonds_to_insulator_anions": 1.938, "bonds_to_insulator_cations": 0.188, "bonds_along_the_face": 0.0, "share_with_under_four_bonds": 0.062}, "largest_force_left_ev_angstrom": 0.099, "quench_ps": 14.1, "structure_from_learned_potential": {"lattice_angstrom": [[10.88, 0.0, 0.0], [0.0, 10.88, 0.0], [0.0, 0.0, 31.285]], "sites_fractional": [["Si", 0.9745, 0.9648, 0.4426], ["Si", 0.2685, 0.2904, 0.4349], ["Si", 0.981, 0.4647, 0.4374], ["Si", 0.2766, 0.7566, 0.4371], ["Si", 0.4789, 0.9784, 0.4306], ["Si", 0.7637, 0.2669, 0.439], ["Si", 0.4887, 0.4804, 0.4323], ["Si", 0.7623, 0.7606, 0.4342], ["Si", 0.1225, 0.3762, 0.3886], ["Si", 0.3716, 0.1327, 0.3934], ["Si", 0.1228, 0.8664, 0.3961], ["Si", 0.3788, 0.6222, 0.3894], ["Si", 0.63, 0.3693, 0.391], ["Si", 0.8759, 0.1201, 0.397], ["Si", 0.6238, 0.8706, 0.3896], ["Si", 0.8788, 0.6183, 0.3942], ["Si", 0.9969, 0.2434, 0.3491], ["Si", 0.2455, 0.9992, 0.3509], ["Si", 0.0002, 0.7469, 0.3496], ["Si", 0.2486, 0.5019, 0.3469], ["Si", 0.4995, 0.2493, 0.3481], ["Si", 0.7516, 0.002, 0.3493], ["Si", 0.4995, 0.7485, 0.3464], ["Si", 0.7508, 0.5006, 0.3487], ["Si", 0.125, 0.125, 0.3043], ["Si", 0.375, 0.375, 0.3043], ["Si", 0.125, 0.625, 0.3043], ["Si", 0.375, 0.875, 0.3043], ["Si", 0.625, 0.125, 0.3043], ["Si", 0.875, 0.375, 0.3043], ["Si", 0.625, 0.625, 0.3043], ["Si", 0.875, 0.875, 0.3043], ["Si", 0.0, 0.0, 0.2608], ["Si", 0.25, 0.25, 0.2608], ["Si", 0.0, 0.5, 0.2608], ["Si", 0.25, 0.75, 0.2608], ["Si", 0.5, 0.0, 0.2608], ["Si", 0.75, 0.25, 0.2608], ["Si", 0.5, 0.5, 0.2608], ["Si", 0.75, 0.75, 0.2608], ["Si", 0.125, 0.375, 0.2173], ["Si", 0.375, 0.125, 0.2173], ["Si", 0.125, 0.875, 0.2173], ["Si", 0.375, 0.625, 0.2173], ["Si", 0.625, 0.375, 0.2173], ["Si", 0.875, 0.125, 0.2173], ["Si", 0.625, 0.875, 0.2173], ["Si", 0.875, 0.625, 0.2173], ["Si", 0.0, 0.25, 0.1739], ["Si", 0.25, 0.0, 0.1739], ["Si", 0.0, 0.75, 0.1739], ["Si", 0.25, 0.5, 0.1739], ["Si", 0.5, 0.25, 0.1739], ["Si", 0.75, 0.0, 0.1739], ["Si", 0.5, 0.75, 0.1739], ["Si", 0.75, 0.5, 0.1739], ["Si", 0.125, 0.125, 0.1304], ["Si", 0.375, 0.375, 0.1304], ["Si", 0.125, 0.625, 0.1304], ["Si", 0.375, 0.875, 0.1304], ["Si", 0.625, 0.125, 0.1304], ["Si", 0.875, 0.375, 0.1304], ["Si", 0.625, 0.625, 0.1304], ["Si", 0.875, 0.875, 0.1304], ["Si", 0.0035, 0.9995, 0.0866], ["Si", 0.2503, 0.2529, 0.0859], ["Si", 0.001, 0.5018, 0.0851], ["Si", 0.2497, 0.7512, 0.0829], ["Si", 0.4959, 0.0007, 0.0871], ["Si", 0.7525, 0.2509, 0.0869], ["Si", 0.4984, 0.4993, 0.0843], ["Si", 0.7517, 0.7501, 0.0891], ["Si", 0.1268, 0.3763, 0.0411], ["Si", 0.3703, 0.1231, 0.0415], ["Si", 0.1274, 0.886, 0.0385], ["Si", 0.3758, 0.6239, 0.0379], ["Si", 0.634, 0.3775, 0.041], ["Si", 0.8818, 0.1293, 0.0446], ["Si", 0.626, 0.8739, 0.0475], ["Si", 0.8813, 0.6406, 0.0436], ["Si", 0.0239, 0.2294, 0.997], ["Si", 0.2338, 0.0274, 0.9907], ["Si", 0.962, 0.8018, 0.9966], ["Si", 0.2507, 0.4909, 0.9933], ["Si", 0.5473, 0.2003, 0.01], ["Si", 0.7522, 0.9986, 0.0062], ["Si", 0.536, 0.733, 0.0], ["Si", 0.747, 0.5307, 0.0008], ["O", 0.0086, 0.766, 0.9469], ["O", 0.7481, 0.7071, 0.814], ["Hf", 0.0985, 0.3371, 0.5286], ["O", 0.9557, 0.282, 0.9532], ["O", 0.9627, 0.25, 0.8684], ["O", 0.7427, 0.081, 0.6466], ["O", 0.1569, 0.1743, 0.5589], ["O", 0.261, 0.9495, 0.711], ["Hf", 0.6186, 0.6637, 0.9145], ["O", 0.7317, 0.757, 0.5744], ["N", 0.3672, 0.8808, 0.4486], ["Hf", 0.6381, 0.3095, 0.7584], ["Zn", 0.6004, 0.0508, 0.6858], ["Hf", 0.2292, 0.8229, 0.6641], ["N", 0.2161, 0.4662, 0.5457], ["Hf", 0.4867, 0.7549, 0.6386], ["Hf", 0.7824, 0.1518, 0.8493], ["N", 0.4041, 0.7338, 0.6962], ["Hf", 0.4647, 0.9369, 0.9085], ["N", 0.2541, 0.5385, 0.7938], ["O", 0.8317, 0.4807, 0.9625], ["O", 0.1438, 0.4396, 0.6357], ["O", 0.2729, 0.429, 0.7098], ["Hf", 0.8555, 0.0449, 0.7591], ["O", 0.4066, 0.0606, 0.5465], ["N", 0.6434, 0.6312, 0.9797], ["Hf", 0.8812, 0.4029, 0.9081], ["Zn", 0.9903, 0.0476, 0.6437], ["Zn", 0.3958, 0.1117, 0.6975], ["O", 0.4651, 0.0169, 0.7824], ["Hf", 0.4437, 0.148, 0.8277], ["N", 0.1171, 0.1219, 0.9732], ["Zn", 0.7886, 0.3732, 0.5139], ["Hf", 0.7318, 0.9251, 0.6026], ["O", 0.1833, 0.2423, 0.4762], ["O", 0.288, 0.6883, 0.6211], ["O", 0.7317, 0.8127, 0.8912], ["Zn", 0.0187, 0.1336, 0.9176], ["O", 0.0525, 0.0283, 0.7797], ["Hf", 0.2805, 0.0511, 0.5942], ["Hf", 0.3545, 0.5324, 0.5057], ["O", 0.8957, 0.9169, 0.7135], ["O", 0.224, 0.9215, 0.545], ["O", 0.5285, 0.0125, 0.4794], ["O", 0.5925, 0.0285, 0.8701], ["O", 0.3307, 0.3935, 0.9665], ["O", 0.6047, 0.5978, 0.6411], ["N", 0.7238, 0.3568, 0.6382], ["O", 0.6764, 0.0472, 0.5614], ["Hf", 0.6357, 0.6118, 0.775], ["O", 0.4518, 0.3053, 0.868], ["O", 0.5061, 0.7935, 0.5454], ["O", 0.6212, 0.8717, 0.6508], ["N", 0.1029, 0.7059, 0.6979], ["O", 0.7818, 0.6427, 0.7271], ["O", 0.5071, 0.5656, 0.8194], ["O", 0.7142, 0.7154, 0.4803], ["Hf", 0.8907, 0.889, 0.9097], ["O", 0.5114, 0.7969, 0.9523], ["N", 0.0005, 0.5227, 0.8737], ["O", 0.3749, 0.911, 0.6261], ["N", 0.7822, 0.9808, 0.8116], ["Hf", 0.6484, 0.8644, 0.8302], ["Zn", 0.8726, 0.6345, 0.8491], ["N", 0.8712, 0.3701, 0.4561], ["O", 0.2142, 0.7739, 0.8722], ["O", 0.0638, 0.4896, 0.4808], ["N", 0.009, 0.7234, 0.5509], ["Zn", 0.672, 0.2029, 0.6112], ["O", 0.5502, 0.2719, 0.572], ["N", 0.8492, 0.9033, 0.977], ["O", 0.3582, 0.0187, 0.8644], ["O", 0.5148, 0.5207, 0.9034], ["Zn", 0.8884, 0.6704, 0.5889], ["Zn", 0.1954, 0.6641, 0.7532], ["Zn", 0.8623, 0.4252, 0.6032], ["Zn", 0.364, 0.4152, 0.9084], ["O", 0.4969, 0.7818, 0.87], ["O", 0.1363, 0.9449, 0.6237], ["Hf", 0.9362, 0.7483, 0.7276], ["Zn", 0.7036, 0.1854, 0.9355], ["O", 0.4188, 0.4342, 0.6391], ["Zn", 0.1062, 0.4809, 0.8267], ["N", 0.3706, 0.3948, 0.4561], ["N", 0.6865, 0.2382, 0.4854], ["N", 0.6398, 0.1001, 0.9818], ["N", 0.0695, 0.0144, 0.8686], ["Hf", 0.6246, 0.6561, 0.5304], ["O", 0.2673, 0.5504, 0.8826], ["O", 0.9121, 0.9523, 0.5995], ["O", 0.8342, 0.0649, 0.9063], ["N", 0.0858, 0.3421, 0.7846], ["O", 0.8056, 0.3785, 0.7221], ["N", 0.017, 0.1817, 0.6826], ["O", 0.7417, 0.5457, 0.8843], ["Hf", 0.3991, 0.8691, 0.7525], ["N", 0.2688, 0.6951, 0.4886], ["O", 0.5808, 0.4867, 0.7249], ["O", 0.5559, 0.7853, 0.777], ["Hf", 0.7391, 0.5163, 0.678], ["Zn", 0.9367, 0.3577, 0.7586], ["O", 0.6316, 0.221, 0.8166], ["Hf", 0.2929, 0.5169, 0.6029], ["O", 0.4576, 0.2945, 0.7711], ["Hf", 0.6035, 0.4132, 0.8585], ["O", 0.8607, 0.8687, 0.4431], ["O", 0.2566, 0.2001, 0.7255], ["Hf", 0.0753, 0.1785, 0.8216], ["N", 0.4559, 0.552, 0.5616], ["Hf", 0.5694, 0.4418, 0.5988], ["Hf", 0.0391, 0.8976, 0.554], ["O", 0.701, 0.4422, 0.7994], ["Hf", 0.2763, 0.3577, 0.77], ["O", 0.1616, 0.575, 0.9633], ["Hf", 0.1149, 0.6452, 0.9067], ["O", 0.0098, 0.7547, 0.7834], ["Zn", 0.1477, 0.0879, 0.5023], ["N", 0.8865, 0.5738, 0.6404], ["N", 0.2736, 0.7993, 0.7918], ["O", 0.2611, 0.2063, 0.8173], ["Hf", 0.5739, 0.1452, 0.5236], ["O", 0.8825, 0.2014, 0.7945], ["O", 0.9335, 0.354, 0.5547], ["Zn", 0.1123, 0.6349, 0.5154], ["N", 0.0164, 0.9813, 0.4942], ["Zn", 0.0529, 0.5748, 0.66], ["Zn", 0.2132, 0.995, 0.9018], ["Zn", 0.4169, 0.5379, 0.6975], ["Hf", 0.1847, 0.291, 0.6732], ["O", 0.5305, 0.5572, 0.4767], ["Zn", 0.8333, 0.2316, 0.6796], ["Hf", 0.3864, 0.8903, 0.5145], ["N", 0.3185, 0.974, 0.9495], ["O", 0.9794, 0.776, 0.8665], ["O", 0.7088, 0.4986, 0.5537], ["N", 0.7255, 0.2991, 0.892], ["Zn", 0.1285, 0.0716, 0.7248], ["Hf", 0.1059, 0.8619, 0.8266], ["O", 0.2901, 0.1808, 0.6398], ["O", 0.719, 0.1485, 0.7305], ["Hf", 0.3461, 0.6567, 0.8361]]}, "structure_after_r2scan": {"lattice_angstrom": [[10.88, 0.0, 0.0], [0.0, 10.88, 0.0], [0.0, 0.0, 31.285]], "sites_fractional": [["Si", 0.9712, 0.963, 0.4442], ["Si", 0.2661, 0.2884, 0.4356], ["Si", 0.9786, 0.4642, 0.438], ["Si", 0.2756, 0.7549, 0.4394], ["Si", 0.4751, 0.9774, 0.4324], ["Si", 0.7579, 0.2688, 0.4402], ["Si", 0.4858, 0.4792, 0.4336], ["Si", 0.7573, 0.7607, 0.4348], ["Si", 0.1208, 0.3758, 0.389], ["Si", 0.3699, 0.1317, 0.394], ["Si", 0.1224, 0.8657, 0.3963], ["Si", 0.3766, 0.6222, 0.3895], ["Si", 0.6269, 0.3714, 0.3903], ["Si", 0.8735, 0.12, 0.397], ["Si", 0.6212, 0.8724, 0.3903], ["Si", 0.8758, 0.6182, 0.3949], ["Si", 0.9958, 0.2432, 0.3496], ["Si", 0.2452, 0.9983, 0.3512], ["Si", 0.9985, 0.7464, 0.3501], ["Si", 0.2475, 0.5006, 0.3473], ["Si", 0.4978, 0.2482, 0.3485], ["Si", 0.7505, 0.0011, 0.3496], ["Si", 0.4989, 0.7484, 0.3471], ["Si", 0.7509, 0.5005, 0.3488], ["Si", 0.125, 0.125, 0.3043], ["Si", 0.375, 0.375, 0.3043], ["Si", 0.125, 0.625, 0.3043], ["Si", 0.375, 0.875, 0.3043], ["Si", 0.625, 0.125, 0.3043], ["Si", 0.875, 0.375, 0.3043], ["Si", 0.625, 0.625, 0.3043], ["Si", 0.875, 0.875, 0.3043], ["Si", 0.0, 0.0, 0.2608], ["Si", 0.25, 0.25, 0.2608], ["Si", 0.0, 0.5, 0.2608], ["Si", 0.25, 0.75, 0.2608], ["Si", 0.5, 0.0, 0.2608], ["Si", 0.75, 0.25, 0.2608], ["Si", 0.5, 0.5, 0.2608], ["Si", 0.75, 0.75, 0.2608], ["Si", 0.125, 0.375, 0.2173], ["Si", 0.375, 0.125, 0.2173], ["Si", 0.125, 0.875, 0.2173], ["Si", 0.375, 0.625, 0.2173], ["Si", 0.625, 0.375, 0.2173], ["Si", 0.875, 0.125, 0.2173], ["Si", 0.625, 0.875, 0.2173], ["Si", 0.875, 0.625, 0.2173], ["Si", 0.0, 0.25, 0.1739], ["Si", 0.25, 0.0, 0.1739], ["Si", 0.0, 0.75, 0.1739], ["Si", 0.25, 0.5, 0.1739], ["Si", 0.5, 0.25, 0.1739], ["Si", 0.75, 0.0, 0.1739], ["Si", 0.5, 0.75, 0.1739], ["Si", 0.75, 0.5, 0.1739], ["Si", 0.125, 0.125, 0.1304], ["Si", 0.375, 0.375, 0.1304], ["Si", 0.125, 0.625, 0.1304], ["Si", 0.375, 0.875, 0.1304], ["Si", 0.625, 0.125, 0.1304], ["Si", 0.875, 0.375, 0.1304], ["Si", 0.625, 0.625, 0.1304], ["Si", 0.875, 0.875, 0.1304], ["Si", 0.0058, 0.9959, 0.088], ["Si", 0.2499, 0.2531, 0.0855], ["Si", 0.0013, 0.502, 0.0854], ["Si", 0.2505, 0.7495, 0.0832], ["Si", 0.4963, 0.0004, 0.0872], ["Si", 0.7513, 0.2507, 0.0874], ["Si", 0.4992, 0.4992, 0.0841], ["Si", 0.7523, 0.7497, 0.0891], ["Si", 0.1207, 0.3735, 0.0406], ["Si", 0.3731, 0.1239, 0.0411], ["Si", 0.129, 0.8849, 0.0389], ["Si", 0.3745, 0.6218, 0.0374], ["Si", 0.6378, 0.3803, 0.0403], ["Si", 0.8785, 0.1221, 0.048], ["Si", 0.6242, 0.8717, 0.0477], ["Si", 0.8839, 0.6421, 0.0435], ["Si", 0.0123, 0.221, 0.0005], ["Si", 0.2342, 0.0272, 0.9921], ["Si", 0.9639, 0.8037, 0.9971], ["Si", 0.248, 0.487, 0.9939], ["Si", 0.5541, 0.2009, 0.0103], ["Si", 0.7518, 0.9957, 0.0074], ["Si", 0.5372, 0.7288, 0.001], ["Si", 0.7537, 0.5314, 0.0003], ["O", 0.0127, 0.7694, 0.9476], ["O", 0.7419, 0.7017, 0.8144], ["Hf", 0.0916, 0.3345, 0.5289], ["O", 0.9246, 0.262, 0.9587], ["O", 0.022, 0.2759, 0.8804], ["O", 0.7313, 0.0761, 0.6469], ["O", 0.147, 0.1722, 0.5584], ["O", 0.2443, 0.9383, 0.7123], ["Hf", 0.6186, 0.6614, 0.9151], ["O", 0.7275, 0.7561, 0.5735], ["N", 0.3663, 0.8779, 0.45], ["Hf", 0.635, 0.3171, 0.7575], ["Zn", 0.5769, 0.0386, 0.6796], ["Hf", 0.2202, 0.8203, 0.6639], ["N", 0.2131, 0.459, 0.5463], ["Hf", 0.4742, 0.7513, 0.6354], ["Hf", 0.7465, 0.132, 0.8506], ["N", 0.396, 0.7332, 0.6949], ["Hf", 0.4653, 0.9364, 0.9112], ["N", 0.2465, 0.5391, 0.795], ["O", 0.8422, 0.485, 0.9622], ["O", 0.1337, 0.4357, 0.6361], ["O", 0.2603, 0.4305, 0.7103], ["Hf", 0.86, 0.054, 0.7615], ["O", 0.4044, 0.0622, 0.5489], ["N", 0.6448, 0.6284, 0.9802], ["Hf", 0.889, 0.401, 0.9083], ["Zn", 0.9741, 0.0338, 0.6509], ["Zn", 0.422, 0.1357, 0.7228], ["O", 0.4314, 0.0305, 0.7779], ["Hf", 0.4305, 0.1502, 0.8298], ["N", 0.1159, 0.1235, 0.9768], ["Zn", 0.7836, 0.3741, 0.515], ["Hf", 0.7231, 0.9252, 0.6009], ["O", 0.1811, 0.2403, 0.4764], ["O", 0.2779, 0.6831, 0.6206], ["O", 0.7319, 0.8123, 0.8921], ["Zn", 0.0432, 0.1347, 0.9196], ["O", 0.0513, 0.0271, 0.7828], ["Hf", 0.2722, 0.0534, 0.5957], ["Hf", 0.3488, 0.528, 0.5072], ["O", 0.9005, 0.9281, 0.7127], ["O", 0.2194, 0.9238, 0.5446], ["O", 0.5225, 0.0134, 0.4811], ["O", 0.5904, 0.0252, 0.8686], ["O", 0.3302, 0.3906, 0.9674], ["O", 0.6007, 0.6011, 0.6404], ["N", 0.7201, 0.3589, 0.6403], ["O", 0.6815, 0.0482, 0.5584], ["Hf", 0.6262, 0.6133, 0.7746], ["O", 0.4506, 0.3052, 0.8691], ["O", 0.498, 0.793, 0.5497], ["O", 0.6054, 0.8726, 0.6475], ["N", 0.0947, 0.704, 0.6987], ["O", 0.7712, 0.6543, 0.7265], ["O", 0.5009, 0.5648, 0.8195], ["O", 0.7061, 0.717, 0.4805], ["Hf", 0.8933, 0.8912, 0.9102], ["O", 0.5132, 0.7966, 0.9538], ["N", 0.9982, 0.53, 0.8741], ["O", 0.3643, 0.9099, 0.6261], ["N", 0.7641, 0.9758, 0.8067], ["Hf", 0.6455, 0.8537, 0.8311], ["Zn", 0.87, 0.636, 0.8495], ["N", 0.8674, 0.3701, 0.4557], ["O", 0.2114, 0.7794, 0.8734], ["O", 0.0603, 0.4889, 0.4813], ["N", 0.0086, 0.7259, 0.5523], ["Zn", 0.6656, 0.2056, 0.6146], ["O", 0.5481, 0.2718, 0.5737], ["N", 0.8518, 0.9049, 0.9778], ["O", 0.3581, 0.0183, 0.8663], ["O", 0.5158, 0.5184, 0.9039], ["Zn", 0.8837, 0.6729, 0.5891], ["Zn", 0.1858, 0.6621, 0.7537], ["Zn", 0.8589, 0.4273, 0.6047], ["Zn", 0.3636, 0.4169, 0.9093], ["O", 0.4923, 0.7812, 0.8719], ["O", 0.1274, 0.9454, 0.6236], ["Hf", 0.9286, 0.7555, 0.7268], ["Zn", 0.7526, 0.1936, 0.9426], ["O", 0.4147, 0.4367, 0.6404], ["Zn", 0.0976, 0.4816, 0.8265], ["N", 0.3688, 0.3923, 0.4557], ["N", 0.6782, 0.2434, 0.4858], ["N", 0.6482, 0.1043, 0.982], ["N", 0.0664, 0.0119, 0.8708], ["Hf", 0.6181, 0.6554, 0.5313], ["O", 0.2685, 0.555, 0.8841], ["O", 0.9034, 0.9411, 0.6029], ["O", 0.8335, 0.0636, 0.9036], ["N", 0.0769, 0.3391, 0.7853], ["O", 0.8039, 0.3941, 0.7235], ["N", 0.0088, 0.179, 0.685], ["O", 0.741, 0.544, 0.885], ["Hf", 0.3847, 0.8667, 0.7513], ["N", 0.2658, 0.6913, 0.4898], ["O", 0.5742, 0.4907, 0.7249], ["O", 0.5434, 0.7868, 0.7788], ["Hf", 0.7346, 0.5249, 0.6784], ["Zn", 0.9313, 0.366, 0.7596], ["O", 0.6153, 0.2271, 0.8159], ["Hf", 0.2837, 0.5099, 0.6044], ["O", 0.4504, 0.2909, 0.7635], ["Hf", 0.6079, 0.411, 0.8597], ["O", 0.8588, 0.8664, 0.443], ["O", 0.2487, 0.1992, 0.7268], ["Hf", 0.0718, 0.1833, 0.8282], ["N", 0.4503, 0.5505, 0.5624], ["Hf", 0.5649, 0.4428, 0.6001], ["Hf", 0.0342, 0.8996, 0.5566], ["O", 0.6959, 0.4453, 0.7996], ["Hf", 0.2672, 0.361, 0.7702], ["O", 0.1576, 0.57, 0.9637], ["Hf", 0.1151, 0.6464, 0.9076], ["O", 0.9992, 0.7592, 0.7827], ["Zn", 0.1443, 0.0853, 0.5025], ["N", 0.8811, 0.5778, 0.6407], ["N", 0.2652, 0.7969, 0.7924], ["O", 0.2578, 0.2151, 0.8189], ["Hf", 0.5697, 0.1471, 0.5252], ["O", 0.883, 0.1902, 0.8085], ["O", 0.9271, 0.3561, 0.5552], ["Zn", 0.1077, 0.6364, 0.5155], ["N", 0.0089, 0.9818, 0.4957], ["Zn", 0.047, 0.573, 0.6612], ["Zn", 0.2113, 0.965, 0.9017], ["Zn", 0.4055, 0.5394, 0.6976], ["Hf", 0.1749, 0.2856, 0.6744], ["O", 0.5265, 0.5546, 0.4777], ["Zn", 0.8295, 0.2382, 0.6808], ["Hf", 0.3843, 0.8935, 0.5171], ["N", 0.3167, 0.9699, 0.9506], ["O", 0.9756, 0.779, 0.8661], ["O", 0.7027, 0.5, 0.5542], ["N", 0.737, 0.296, 0.8902], ["Zn", 0.1264, 0.0686, 0.7272], ["Hf", 0.0983, 0.8647, 0.8254], ["O", 0.2751, 0.1914, 0.636], ["O", 0.7343, 0.1681, 0.7342], ["Hf", 0.3426, 0.6581, 0.8369]]}, "definitions": "The barrier for holes is the channel's valence edge less the insulator's, and that for electrons is the insulator's conduction edge less the channel's. By our own rule, the glass's valence edge passes over one filled level for every 20 anions, which in oxides usually puts it 0.2 to 0.7 eV under the highest, and with nitrogen can put it further. Its conduction edge passes over up to as many empty levels that are spread over fewer than ten atoms.", "run_times": ["r²SCAN and HSE06 on the channel's crystal in our DFT code (8 atoms): 26 s on 16 vCPUs (Intel Xeon).", "melt, quench and vibrations of the glass with PET-MAD, 6 runs (115 atoms): 2,425 to 2,630 s each on 4 vCPUs (AMD EPYC).", "r²SCAN relaxation of the glass in our DFT code, 6 runs (115 atoms): 299 to 652 s each on 16 vCPUs (AMD EPYC, Intel Xeon).", "levels of the glass in our DFT code, once with HSE06 and twice with dielectric-dependent PBE0, 6 runs (115 atoms): 598 to 2,088 s each on 16 vCPUs (AMD EPYC, Intel Xeon).", "melt and quench of the insulator on the channel with PET-MAD, 10 runs (229 atoms): 528 to 1,390 s each on 16 vCPUs (AMD EPYC, Intel Xeon).", "r²SCAN relaxation of the stack in our DFT code, 10 runs (229 atoms): 184 to 527 s each on 16 vCPUs (AMD EPYC, Intel Xeon)."]}